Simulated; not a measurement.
{"formula": "Au2Ga2Bi", "space_group": "I4/mmm", "property": "orbital make-up of the electronic states", "method": {"name": "r²SCAN, with Löwdin's projections of the states", "program": "our DFT code", "known_error": "In our tests on 61 crystals, our DFT code and VASP agreed within 0.05 eV on a centre and 1 point on a share nine times in ten, but another choice of orbitals often changes a share by 10 to 60% of itself, and typically moves a centre by 0.1 eV, or by 0.3 for an early metal's d and 0.7 for a metal's p."}, "notes": ["Our DFT code projects the states on free atoms' orbitals, made orthogonal by Löwdin's method, and our own script averages over energy, so counts and shares are approximate.", "A shell's centre is the mean energy of the middle 80% of its filled states, over all its element's atoms, and its marks are the means around their 10% and 90% points. Its count includes its share of the bonds, so a formally empty shell has one too.", "Energies are from the Fermi level, and states are counted down to −12 eV, or −17 for Ga 4s, Ga 4p, Bi 6s and Bi 6p. A shell may have gaps between its marks, so its centre is a mean and needn't be a level. Weight in a distant band can pull a mark far out, and the centre too.", "Densities of states are of both spins, and are converged to about 5%, except beside narrow peaks and in dips. Those at the Fermi level are averaged over about 0.1 eV, so beside a steep edge they take in its tail.", "The rest of the states lies in shells that aren't named, such as most elements' outer s, or in no orbital, as between the atoms. Most metals' empty p shells aren't projected on, so their neighbours' counts and shares take in part of that weight.", "These states are calculated without spin–orbit coupling, which would split Au 5d and Bi 6p."], "values": {"filled_shells": {"Au 5d": {"electrons_per_atom": 9.6, "centre_eV": -5.22, "lower_mark_eV": -6.4, "upper_mark_eV": -3.8}, "Ga 4s": {"electrons_per_atom": 1.2, "centre_eV": -6.49, "lower_mark_eV": -9.9, "upper_mark_eV": -1.1}, "Ga 4p": {"electrons_per_atom": 2.1, "centre_eV": -4.43, "lower_mark_eV": null, "upper_mark_eV": -0.7}, "Bi 6s": {"electrons_per_atom": 1.9, "centre_eV": -10.76, "lower_mark_eV": -12.2, "upper_mark_eV": -4.5}, "Bi 6p": {"electrons_per_atom": 3.1, "centre_eV": -2.99, "lower_mark_eV": -6.5, "upper_mark_eV": -0.5}}, "states_at_the_fermi_level_per_eV_per_atom": 0.37, "mean_states_per_eV_per_atom_in_ranges_from_the_fermi_level": {"−1.5 to 0 eV": 0.4, "−0.3 to 0 eV": 0.39, "0 to 0.3 eV": 0.32, "0 to 1.5 eV": 0.34}, "shares_at_the_fermi_level_percent": {"Bi 6p": 32, "Ga 4p": 27, "Ga 4s": 15, "Au 5d": 12, "Bi 6s": 2, "the rest": 13}, "states_at_the_fermi_level_per_eV_per_atom_of_its_element": {"Au 5d": 0.11, "Ga 4s": 0.14, "Ga 4p": 0.25, "Bi 6s": 0.029, "Bi 6p": 0.6}}, "structure": {"cell": {"a": 4.045, "c": 12.432}, "sites": [["Au", "4e", 0, 0, 0.3856], ["Ga", "4d", 0, 0.5, 0.25], ["Bi", "2a", 0, 0, 0]], "relaxed_in": "r²SCAN", "starting_structure": "a calculated one from the Alexandria database"}, "ground_state": {"method": "r²SCAN", "program": "our DFT code", "energy_above_hull_meV_per_atom": 97, "magnetic_order": "none"}, "notes_on_the_results": {"notes": ["Part of Ga 4p lies far down, among the s bands, which pull its lower mark down to −9.4 eV, so that isn't given as a value.", "Within 1.5 eV of the Fermi level the density of states, per eV and atom and averaged over about 0.1 eV, is highest (0.45) at +0.65 eV. Within 1.5 eV of the Fermi level it is lowest (0.29) at +0.25 eV."]}, "run_times": {"this_property": ["Our DFT code, r²SCAN single point with density of states (5 atoms, 9×9×9 k-mesh, 17×17×17 k-mesh for the density of states): 37 s on 4 vCPUs (AMD EPYC)."]}}